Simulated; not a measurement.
{"formula": "Li6ZnI8", "space_group": "Fm-3m", "property": "band gap", "method": {"name": "HSE06, without phonons or spin–orbit coupling, but for the values that name the coupling", "program": "dft", "known_error": "In our tests on 31 oxides and halides of Zn, Cd, Ga, In, Ge, Sn or Sb, HSE06's gap was nearly always narrower than the measured one, by 0.55 eV on average."}, "notes": ["HSE06's band edges were sought on its k-mesh, at points where the ground state's bands lie at or near their edges, and where its own levels pointed to a narrower gap. So a place that symmetry doesn't fix is usually taken from those bands, and is only rough.", "The change that spin–orbit coupling makes to the gap is from HSE06 made self-consistent with it.", "Coordinates of k are in the reciprocal axes of the conventional cell."], "values": {"band_gap_eV": 3.09, "gap_type": "indirect", "valence_top_at": "near k = (0.4, 0.4, 0)", "conduction_bottom_at": "Γ", "least_direct_gap_eV": 3.14, "least_direct_gap_at": "Γ", "band_gap_with_spin_orbit_eV": 2.77, "gap_type_with_spin_orbit": "direct, or nearly so", "least_direct_gap_with_spin_orbit_eV": 2.77}, "structure": {"cell": {"a": 11.858}, "sites": [["Li", "24d", 0, 0.25, 0.25], ["Zn", "4a", 0, 0, 0], ["I", "8c", 0.25, 0.25, 0.25], ["I", "24e", 0.2418, 0, 0]], "relaxed_in": "r²SCAN+rVV10", "starting_structure": "a calculated one from the Open Quantum Materials Database"}, "ground_state": {"method": "r²SCAN+rVV10", "program": "dft", "energy_above_hull_meV_per_atom": 24, "band_gap_eV": 2.49, "band_gap_with_spin_orbit_eV": 2.21, "magnetic_order": "none"}, "notes_on_the_results": {"notes": ["At their nearest, the two edges' k-points lie 0.30 Å⁻¹ apart."]}, "run_times": {"this_property": ["HSE06 single point with band energies, 2 runs (15 atoms): 15 s (2×2×2 k-mesh, bands at 1 k-point) and 22 s (3×3×3 k-mesh, bands at 4 k-points) on 16 vCPUs (Intel Xeon).", "HSE06+SOC single point with band energies (15 atoms, 2×2×2 k-mesh, bands at 1 k-point): 27 s on 32 vCPUs (Intel Xeon).", "Together these used 24 vCPU-minutes."]}}